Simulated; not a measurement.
{"formula": "RbLiGe2Cl6", "space_group": "C2/c", "property": "orbital make-up of the electronic states", "method": {"name": "r²SCAN+rVV10, with Löwdin's projections of the states", "program": "our DFT code", "known_error": "In our tests on 61 crystals, our DFT code and VASP agreed within 0.05 eV on a centre and 1 point on a share nine times in ten, but another choice of orbitals often changes a share by 10 to 60% of itself, and typically moves a centre by 0.1 eV, or by 0.3 for an early metal's d and 0.7 for a metal's p."}, "notes": ["Our DFT code projects the states on free atoms' orbitals, made orthogonal by Löwdin's method, and our own script averages over energy, so counts and shares are approximate.", "A shell's centre is the mean energy of the middle 80% of its filled states, over all its element's atoms, and its marks are the means around their 10% and 90% points. Its count includes its share of the bonds, so a formally empty shell has one too.", "Energies are from the valence-band top, and states are counted down to −17 eV. A shell may have gaps between its marks, so its centre is a mean and needn't be a level. Weight in a distant band can pull a mark far out, and the centre too.", "The shares of the highest filled and the lowest empty state are means over any states that are degenerate with them. Those within 0.3 eV can differ, since a flatter band nearby can outweigh that state.", "The rest of the states lies in shells that aren't named, such as most elements' outer s, or in no orbital, as between the atoms. Most metals' empty p shells aren't projected on, so their neighbours' counts and shares take in part of that weight.", "These states are calculated without spin–orbit coupling, which would split Rb 4p.", "The remaining notes are on the crystal's structure and ground state.", "The gap of a halide in r²SCAN+rVV10 is typically 25 to 35% too narrow, by our tests."], "caution": "The crystal's structure or ground state is in some doubt; see the notes after the results.", "structure": {"cell": {"a": 11.621, "b": 11.424, "c": 9.011, "beta": 116.46}, "sites": [["Rb", "4e", 0, 0.172, 0.25], ["Li", "4e", 0, 0.783, 0.25], ["Ge", "8f", 0.1585, 0.4602, 0.183], ["Cl", "8f", 0.1402, 0.3564, -0.0538], ["Cl", "8f", 0.117, 0.0736, 0.6667], ["Cl", "8f", 0.1858, 0.3627, 0.5788]], "relaxed_in": "r²SCAN+rVV10", "starting_structure": "a calculated one from the Alexandria database"}, "values": {"filled_shells": {"Rb 4p": {"electrons_per_atom": 6.0, "centre_eV": -9.52, "lower_mark_eV": -9.6, "upper_mark_eV": -9.5}, "Ge 4s": {"electrons_per_atom": 1.8, "centre_eV": -5.24, "lower_mark_eV": -10.7, "upper_mark_eV": -0.2}, "Ge 4p": {"electrons_per_atom": 1.7, "centre_eV": null, "lower_mark_eV": null, "upper_mark_eV": -0.3}, "Cl 3p": {"electrons_per_atom": 5.5, "centre_eV": -2.18, "lower_mark_eV": -4.2, "upper_mark_eV": -0.8}}, "shares_within_0.3_eV_of_the_valence_band_top_percent": {"Cl 3p": 59, "Ge 4s": 25, "Ge 4p": 14, "the rest": 1}, "shares_within_0.3_eV_of_the_conduction_band_bottom_percent": {"Ge 4p": 63, "Cl 3p": 19, "Ge 4s": 1, "the rest": 16}, "shares_of_the_highest_filled_state_percent": {"Cl 3p": 57, "Ge 4s": 27, "Ge 4p": 15, "the rest": 1}, "shares_of_the_lowest_empty_state_percent": {"Ge 4p": 64, "Cl 3p": 15, "Ge 4s": 1, "the rest": 20}}, "ground_state": {"method": "r²SCAN+rVV10", "program": "our DFT code", "energy_above_hull_meV_per_atom": 55, "magnetic_order": "none"}, "notes_on_the_results": {"notes": ["Part of Ge 4p lies far down, among the s bands, which pull its lower mark down to −14.6 eV, and can pull its centre too, which comes out at −4.24 eV, so neither is given as a value.", "The highest energy at which Rb 4p holds most of the states is −9.41 eV, and the next band begins 2.15 eV above that.", "The remaining notes are on the crystal's structure and ground state.", "The crystal's relaxation moved far from the starting structure."]}, "run_times": {"this_property": ["Our DFT code, r²SCAN+rVV10 single point with density of states (20 atoms, 48 k-points, 448-point k-mesh for the density of states): 75 s on 16 vCPUs (Intel Xeon)."]}}